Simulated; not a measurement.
{"material": "an amorphous solid of 7.7% H, 50.2% N, 42.1% Si by atoms, at 2.9 g/cm³", "nominal_atomic_percent": {"H": 7.7, "N": 50.2, "Si": 42.1}, "how_its_cells_were_made": "Learned potentials (NEPs) cooled 6 melts of about 106 atoms (starting temperature 4000 K) at 8.8 to 560 K/ps, at the stated density. Of several coolings of each, the amorphous one of lowest energy was annealed by the learned potential PET-MAD. The amorphous ones were 6 from NEP89. VASP, in r²SCAN+rVV10 without spin, then relaxed each glass's atoms at 0 K. Springs hindered gas molecules from forming while it was hot. The density is an input. So fast a quench leaves far more dangling bonds than a real film has, and the composition may really crystallise or unmix.", "cell": "Number 4 of 6. One cell's values scatter about the glass's.", "atoms_in_the_cell": {"H": 8, "N": 54, "Si": 45}, "structure": {"method": "A learned potential's quench, last relaxed in r²SCAN+rVV10 by our DFT code.", "cubic_cell_side_angstrom": 10.511, "positions_angstrom": {"H": [[10.21, 3.14, 3.57], [4.83, 5.13, 5.22], [10.11, 7.28, 0.66], [7.77, 1.5, 6.17], [9.67, 3.22, 0.96], [1.66, 6.11, 2.81], [2.78, 8.0, 4.74], [2.36, 3.7, 3.11]], "N": [[0.82, 9.01, 5.95], [6.01, 5.28, 0.15], [3.94, 9.1, 0.21], [1.81, 2.83, 9.09], [4.0, 1.73, 3.55], [8.46, 4.57, 4.8], [4.82, 1.91, 6.42], [2.71, 9.66, 2.8], [9.3, 9.71, 9.98], [0.83, 5.24, 8.47], [8.85, 7.56, 5.39], [7.19, 7.79, 0.42], [7.66, 9.25, 8.15], [9.87, 7.77, 8.02], [5.27, 8.83, 2.76], [6.64, 2.82, 4.42], [1.46, 10.47, 10.01], [8.85, 5.46, 10.1], [3.14, 5.36, 10.4], [6.13, 8.32, 5.51], [3.73, 6.84, 2.1], [2.37, 0.58, 7.33], [0.32, 8.02, 3.52], [7.58, 3.94, 2.18], [0.25, 3.16, 6.61], [0.19, 10.43, 2.04], [9.43, 2.99, 8.93], [3.99, 1.03, 9.39], [10.1, 0.45, 7.4], [1.33, 0.81, 4.61], [4.09, 5.53, 4.63], [4.8, 9.5, 7.91], [4.83, 4.27, 2.4], [0.75, 5.27, 4.89], [5.84, 2.46, 0.62], [9.61, 2.33, 3.45], [8.08, 2.36, 6.6], [9.53, 5.77, 2.59], [7.77, 8.71, 3.17], [2.96, 4.18, 6.72], [6.36, 0.24, 4.54], [3.12, 2.82, 0.84], [3.92, 10.17, 5.22], [1.0, 5.06, 0.84], [9.3, 10.32, 4.43], [2.22, 7.87, 8.91], [6.66, 6.43, 3.24], [7.6, 1.05, 2.33], [6.46, 10.42, 10.37], [4.64, 6.39, 8.33], [1.71, 8.01, 1.07], [9.14, 5.21, 7.15], [6.04, 4.58, 6.69], [4.61, 3.63, 8.92]], "Si": [[2.91, 0.4, 3.98], [3.57, 3.08, 2.52], [4.87, 10.11, 9.7], [8.07, 5.2, 3.22], [2.27, 1.12, 9.0], [5.3, 9.42, 4.47], [4.7, 5.81, 3.09], [3.61, 7.7, 7.84], [9.98, 4.53, 5.77], [2.62, 5.48, 5.56], [7.26, 3.69, 5.79], [4.62, 3.56, 7.18], [2.08, 3.97, 10.48], [6.11, 4.01, 1.31], [6.68, 7.97, 2.11], [7.76, 10.37, 3.59], [4.02, 0.38, 6.82], [3.8, 8.61, 1.92], [6.38, 6.36, 7.73], [1.01, 0.15, 6.31], [10.04, 8.76, 4.85], [0.38, 6.29, 3.54], [5.39, 1.69, 4.7], [7.89, 2.56, 3.18], [9.96, 5.85, 0.88], [0.97, 7.0, 7.98], [2.26, 8.92, 10.22], [9.65, 4.71, 8.73], [7.13, 1.32, 0.66], [4.41, 2.47, 10.19], [2.34, 6.3, 1.08], [7.38, 7.68, 4.52], [9.24, 2.22, 10.48], [1.54, 3.83, 7.66], [9.57, 2.15, 7.41], [7.64, 9.22, 9.95], [8.67, 6.88, 7.03], [4.6, 5.25, 9.59], [2.14, 7.65, 6.06], [6.3, 8.56, 7.29], [7.27, 6.23, 9.97], [9.42, 9.48, 8.23], [1.15, 9.01, 2.4], [10.42, 0.81, 3.57], [10.44, 0.25, 0.33]]}}, "density": {"method": "It's an input.", "g_per_cm3": 2.9}, "pressure": {"method": "The static pressure at that density, in r²SCAN+rVV10 by our DFT code.", "known_error": "It was within 1.5 GPa of VASP's in 19 films. It depends on the quench, and isn't a prediction of a deposited film's stress.", "gpa": -4.0}, "thermal_conductivity": {"method": "Calculated by the harmonic theory of Allen and Feldman, in r²SCAN+rVV10 without spin, by our plane-wave PAW DFT code. That relaxed the cell's atoms again at its volume, to 0.003 eV/Å, and found its force constants by perturbation theory, at 500 eV and the k-point (¼, ¼, ¼). They were interpolated to 4×4×4 wavevectors, with the long-ranged forces of the Born charges. A mode's diffusivity sums its couplings to the others by the heat flux, and we gave that sum's delta function a Gaussian's standard deviation of 1.7 meV, which is four spacings of the lower half of the modes. The modes have Bose–Einstein statistics, and the structure is frozen at every temperature. Anharmonicity, the long free paths of sound waves, any electrons' heat and a film's interfaces are left out.", "known_error": "It failed its check, and can read far too low. For 17 films of silicon nitride, silicon and carbon at room temperature, it gave a median 0.7 of the measured value, and 0.4 to 1.0 for eight in ten. It told them apart no better than one constant does. Hydrogenated silicon came out at a third of the measured value, and a bulk diamond-like carbon at under a tenth. Three carbon films read 0.8 to 1.5 at room temperature, and 0.4 to 0.9 at 100 K.", "cautions": ["Some of these results are doubtful; see the notes after them."], "at_300_k_w_per_m_k": 1.34, "along_x_y_and_z_at_300_k_w_per_m_k": [1.39, 1.27, 1.36], "by_temperature_w_per_m_k": {"100 K": 0.49, "150 K": 0.795, "200 K": 1.03, "250 K": 1.21, "300 K": 1.34, "400 K": 1.51, "500 K": 1.62, "600 K": 1.68}, "notes_on_the_results": {"cautions": ["In this cell, halving or doubling the Gaussian changes the value at 100 K by 21%."]}}, "dielectric_response": {"method": "Perturbation theory in r²SCAN+rVV10 by our DFT code, on a shifted 2×2×2 mesh, with the ions' part from the harmonic modes at Γ. One soft mode can dominate that part in a cell.", "known_error": "These weren't checked against measurements, and defect levels in a quenched cell's gap can inflate them. In 16 cells the electronic constant was a median 7% above that of a method in VASP, and the static one 11%.", "electronic_dielectric_constant": 4.65, "static_dielectric_constant": 9.36, "mean_born_charges_e": {"H": -0.18, "N": -2.56, "Si": 3.11}}, "run_times": ["r²SCAN+rVV10 relaxation, perturbation theory with a field and Allen–Feldman sums in our DFT code (107 atoms): 636 s on 16 vCPUs (AMD EPYC)."]}